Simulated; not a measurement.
{"series": "Exchange of X in HfX4 with H2O, in the gas", "what_changes": "the ligand X", "about": "These values are gathered from the members' own records, and the series may have further members that aren't given here. A pair of members is compared in the methods that have both. The methods disagree on it if two put it in opposite orders, each by more than any stated margin, and it's otherwise too close to tell if one is within that margin. Signs are counted likewise. A percentage is null where the mean size is within the margin. Agreement between methods doesn't show that they're right.", "quantities": [{"quantity": "the reaction's enthalpy at 298 K, in kJ/mol", "methods_and_checks": ["Single points, in Gaussian bases, on PBE0-D3(BJ) structures, with shared vibrational and spin–orbit terms. CCSD(T) is in a triple-zeta basis, with MP2's correction to quadruple zeta. A member may never have been made. The check that follows covers only the members that are marked as within it. On 30 measured exchange enthalpies (nearly all the mean, per ligand, of replacing all of a centre's halides, methyls or hydrides with HF or water), ωB97M-V is off by a mean of 5 kJ/mol (11%), and passes the marks that were set beforehand."], "members": [{"member": "HfH4 (X = H)", "ωB97M-V": -206.4, "PBE0-D3(BJ)": -201.1, "r²SCAN-D4": -216.1, "ωB97M(2)": -212.8, "CCSD(T)": -217.3}, {"member": "HfMe4 (X = Me)", "note": "In PBE0-D3(BJ), the saddle keeps 1 stray imaginary mode, of up to 50i cm⁻¹, which pushing the atoms that way didn't remove.", "ωB97M-V": -190.1, "PBE0-D3(BJ)": -181.8, "r²SCAN-D4": -189.8, "ωB97M(2)": -192.5, "CCSD(T)": -198.1}, {"member": "HfEt4 (X = Et)", "ωB97M-V": -198.6, "PBE0-D3(BJ)": -189.6, "r²SCAN-D4": -197.3, "ωB97M(2)": -199.1, "CCSD(T)": -204.4}, {"member": "HfF4 (X = F)", "ωB97M-V": 39.1, "PBE0-D3(BJ)": 39.8, "r²SCAN-D4": 43.8, "ωB97M(2)": 38.9, "CCSD(T)": 39.0}, {"member": "HfCl4 (X = Cl)", "ωB97M-V": 9.2, "PBE0-D3(BJ)": 16.1, "r²SCAN-D4": 12.7, "ωB97M(2)": 11.0, "CCSD(T)": 6.7}, {"member": "HfBr4 (X = Br)", "ωB97M-V": 5.6, "PBE0-D3(BJ)": 15.7, "r²SCAN-D4": 9.9, "ωB97M(2)": 13.6, "CCSD(T)": 7.2}, {"member": "HfI4 (X = I)", "ωB97M-V": -11.2, "PBE0-D3(BJ)": 4.0, "r²SCAN-D4": -5.9, "ωB97M(2)": 2.7, "CCSD(T)": -3.4}, {"member": "Hf(NMe2)4 (X = NMe2, dimethylamido)", "ωB97M-V": -61.1, "PBE0-D3(BJ)": -56.0, "r²SCAN-D4": -61.9, "ωB97M(2)": -57.4, "CCSD(T)": -59.3}, {"member": "Hf(NEtMe)4 (X = NEtMe, ethylmethylamido)", "ωB97M-V": -66.2, "PBE0-D3(BJ)": -61.1, "r²SCAN-D4": -69.2, "ωB97M(2)": -62.5}, {"member": "Hf(NEt2)4 (X = NEt2, diethylamido)", "ωB97M-V": -66.9, "PBE0-D3(BJ)": -61.4, "r²SCAN-D4": -70.8, "ωB97M(2)": -62.5}, {"member": "Hf(OMe)4 (X = OMe, methoxo)", "ωB97M-V": 7.4, "PBE0-D3(BJ)": 9.2, "r²SCAN-D4": 8.7, "ωB97M(2)": 10.0, "CCSD(T)": 11.1}, {"member": "Hf(OEt)4 (X = OEt, ethoxo)", "ωB97M-V": 8.6, "PBE0-D3(BJ)": 10.1, "r²SCAN-D4": 9.4, "ωB97M(2)": 11.8, "CCSD(T)": 13.5}, {"member": "Hf(OiPr)4 (X = OiPr, isopropoxo)", "ωB97M-V": 10.3, "PBE0-D3(BJ)": 11.9, "r²SCAN-D4": 10.6, "ωB97M(2)": 14.0}, {"member": "Hf(OtBu)4 (X = OtBu, tert-butoxo)", "ωB97M-V": 14.0, "PBE0-D3(BJ)": 15.4, "r²SCAN-D4": 13.3, "ωB97M(2)": 18.3}], "agreement": {"margin": 4.0, "all methods": {"on_each_member's_sign": {"agree": 13, "disagree": 0, "too_close_to_tell": 1}, "on_each_pair's_order": {"agree": 76, "disagree": 3, "too_close_to_tell": 12}}, "PBE0-D3(BJ) against ωB97M-V": {"on_each_member's_sign": {"agree": 13, "disagree": 0, "too_close_to_tell": 1}, "on_each_pair's_order": {"agree": 77, "disagree": 0, "too_close_to_tell": 14}, "mean_difference": 5.54, "mean_absolute_difference_as_percent_of_the_mean_size": 8.7, "mean_absolute_difference_in_changes_between_members_as_percent_of_their_mean_size": 5.0}, "r²SCAN-D4 against ωB97M-V": {"on_each_member's_sign": {"agree": 14, "disagree": 0}, "on_each_pair's_order": {"agree": 76, "disagree": 0, "too_close_to_tell": 15}, "mean_difference": 0.264, "mean_absolute_difference_as_percent_of_the_mean_size": 4.5, "mean_absolute_difference_in_changes_between_members_as_percent_of_their_mean_size": 4.7}, "ωB97M(2) against ωB97M-V": {"on_each_member's_sign": {"agree": 13, "disagree": 0, "too_close_to_tell": 1}, "on_each_pair's_order": {"agree": 79, "disagree": 0, "too_close_to_tell": 12}, "mean_difference": 2.84, "mean_absolute_difference_as_percent_of_the_mean_size": 6.6, "mean_absolute_difference_in_changes_between_members_as_percent_of_their_mean_size": 5.5}, "CCSD(T) against ωB97M-V": {"on_each_member's_sign": {"agree": 9, "disagree": 0, "too_close_to_tell": 1}, "on_each_pair's_order": {"agree": 39, "disagree": 0, "too_close_to_tell": 6}, "mean_difference": -0.75, "mean_absolute_difference_as_percent_of_the_mean_size": 6.4, "mean_absolute_difference_in_changes_between_members_as_percent_of_their_mean_size": 6.6}}}, {"quantity": "the saddle point's enthalpy over the separate reactants at 298 K, in kJ/mol", "methods_and_checks": ["Single points, in Gaussian bases, on PBE0-D3(BJ) structures, with shared vibrational and spin–orbit terms. CCSD(T) is in a triple-zeta basis, with MP2's correction to quadruple zeta. A member may never have been made. The check that follows covers only the members that are marked as within it. A check on 9 measured activation energies (of β-hydride elimination from alkyls of B, Al and Ga, and of the decay of SiH4, Si2H6 and GeH4) missed its marks, as only 5 gave a saddle in PBE0. With ωB97M-V added for such saddles, 9 of the same cases give one, and ωB97M-V is off by a mean of 10 kJ/mol (6.3%), and most on Si2H6, whose saddle lies under its products. Its changes between like molecules are 83% off, and too few are clear for a verdict. Any complex of the two reactants isn't calculated here. Where a Lewis acid meets a base such as NH3 or H2O, the barrier from their complex can be higher by 100 kJ/mol or more."], "members": [{"member": "HfH4 (X = H)", "note": "The saddle lies below the separate reactants, which first bind to each other.", "ωB97M-V": -51.8, "PBE0-D3(BJ)": -60.4, "r²SCAN-D4": -70.8, "ωB97M(2)": -55.9, "CCSD(T)": -53.6}, {"member": "HfMe4 (X = Me)", "note": "The saddle lies below the separate reactants, which first bind to each other. In PBE0-D3(BJ), the saddle keeps 1 stray imaginary mode, of up to 50i cm⁻¹, which pushing the atoms that way didn't remove.", "ωB97M-V": -10.2, "PBE0-D3(BJ)": -12.7, "r²SCAN-D4": -19.5, "ωB97M(2)": -10.6, "CCSD(T)": -11.8}, {"member": "HfEt4 (X = Et)", "note": "The saddle lies below the separate reactants, which first bind to each other.", "ωB97M-V": -21.9, "PBE0-D3(BJ)": -22.6, "r²SCAN-D4": -29.5, "ωB97M(2)": -22.0, "CCSD(T)": -22.4}, {"member": "HfF4 (X = F)", "note": "In enthalpy the saddle lies below the separate products, so parting those takes more than this barrier.", "ωB97M-V": 0.0, "PBE0-D3(BJ)": 1.1, "r²SCAN-D4": -4.9, "ωB97M(2)": 1.6, "CCSD(T)": 3.1}, {"member": "HfCl4 (X = Cl)", "ωB97M-V": 12.3, "PBE0-D3(BJ)": 11.7, "r²SCAN-D4": 5.5, "ωB97M(2)": 14.7, "CCSD(T)": 14.3}, {"member": "HfBr4 (X = Br)", "ωB97M-V": 16.5, "PBE0-D3(BJ)": 16.7, "r²SCAN-D4": 10.3, "ωB97M(2)": 22.7, "CCSD(T)": 18.9}, {"member": "HfI4 (X = I)", "ωB97M-V": 16.3, "PBE0-D3(BJ)": 16.6, "r²SCAN-D4": 10.2, "ωB97M(2)": 26.3, "CCSD(T)": 23.1}, {"member": "Hf(NMe2)4 (X = NMe2, dimethylamido)", "note": "The saddle lies below the separate reactants, which first bind to each other.", "ωB97M-V": -26.7, "PBE0-D3(BJ)": -28.4, "r²SCAN-D4": -33.2, "ωB97M(2)": -25.9, "CCSD(T)": -26.6}, {"member": "Hf(NEtMe)4 (X = NEtMe, ethylmethylamido)", "note": "The saddle lies below the separate reactants, which first bind to each other.", "ωB97M-V": -20.2, "PBE0-D3(BJ)": -22.2, "r²SCAN-D4": -27.6, "ωB97M(2)": -19.7}, {"member": "Hf(NEt2)4 (X = NEt2, diethylamido)", "note": "The saddle lies below the separate reactants, which first bind to each other.", "ωB97M-V": -26.1, "PBE0-D3(BJ)": -26.5, "r²SCAN-D4": -32.3, "ωB97M(2)": -23.8}, {"member": "Hf(OMe)4 (X = OMe, methoxo)", "note": "The saddle lies below the separate reactants, which first bind to each other. In enthalpy the saddle lies below the separate products, so parting those takes more than this barrier.", "ωB97M-V": -9.0, "PBE0-D3(BJ)": -11.1, "r²SCAN-D4": -18.3, "ωB97M(2)": -7.6, "CCSD(T)": -5.9}, {"member": "Hf(OEt)4 (X = OEt, ethoxo)", "note": "The saddle lies below the separate reactants, which first bind to each other. In enthalpy the saddle lies below the separate products, so parting those takes more than this barrier.", "ωB97M-V": -14.1, "PBE0-D3(BJ)": -14.8, "r²SCAN-D4": -21.6, "ωB97M(2)": -11.6, "CCSD(T)": -9.9}, {"member": "Hf(OiPr)4 (X = OiPr, isopropoxo)", "note": "The saddle lies below the separate reactants, which first bind to each other. In enthalpy the saddle lies below the separate products, so parting those takes more than this barrier.", "ωB97M-V": -17.1, "PBE0-D3(BJ)": -16.7, "r²SCAN-D4": -22.7, "ωB97M(2)": -13.5}, {"member": "Hf(OtBu)4 (X = OtBu, tert-butoxo)", "note": "The saddle lies below the separate reactants, which first bind to each other. In enthalpy the saddle lies below the separate products, so parting those takes more than this barrier.", "ωB97M-V": -16.2, "PBE0-D3(BJ)": -13.9, "r²SCAN-D4": -20.0, "ωB97M(2)": -11.7}], "agreement": {"margin": 4.0, "all methods": {"on_each_member's_sign": {"agree": 13, "disagree": 0, "too_close_to_tell": 1}, "on_each_pair's_order": {"agree": 74, "disagree": 0, "too_close_to_tell": 17}}, "PBE0-D3(BJ) against ωB97M-V": {"on_each_member's_sign": {"agree": 13, "disagree": 0, "too_close_to_tell": 1}, "on_each_pair's_order": {"agree": 75, "disagree": 0, "too_close_to_tell": 16}, "mean_difference": -1.07, "mean_absolute_difference_as_percent_of_the_mean_size": 9.1, "mean_absolute_difference_in_changes_between_members_as_percent_of_their_mean_size": 11.9}, "r²SCAN-D4 against ωB97M-V": {"on_each_member's_sign": {"agree": 13, "disagree": 0, "too_close_to_tell": 1}, "on_each_pair's_order": {"agree": 74, "disagree": 0, "too_close_to_tell": 17}, "mean_difference": -7.59, "mean_absolute_difference_as_percent_of_the_mean_size": 41.1, "mean_absolute_difference_in_changes_between_members_as_percent_of_their_mean_size": 15.5}, "ωB97M(2) against ωB97M-V": {"on_each_member's_sign": {"agree": 13, "disagree": 0, "too_close_to_tell": 1}, "on_each_pair's_order": {"agree": 75, "disagree": 0, "too_close_to_tell": 16}, "mean_difference": 2.23, "mean_absolute_difference_as_percent_of_the_mean_size": 15.6, "mean_absolute_difference_in_changes_between_members_as_percent_of_their_mean_size": 17.1}, "CCSD(T) against ωB97M-V": {"on_each_member's_sign": {"agree": 9, "disagree": 0, "too_close_to_tell": 1}, "on_each_pair's_order": {"agree": 40, "disagree": 0, "too_close_to_tell": 5}, "mean_difference": 1.78, "mean_absolute_difference_as_percent_of_the_mean_size": 14.3, "mean_absolute_difference_in_changes_between_members_as_percent_of_their_mean_size": 12.9}}}]}